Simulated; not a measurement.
{"title": "Electromigration: the electrons' wind on dissolved Rh as it jumps into a vacancy of Al", "method": "Plane-wave PAW DFT, at 570 eV with a Fermi–Dirac smearing of 0.1 eV and no spin–orbit coupling, in a cell of 64 sites at the cold lattice. r²SCAN relaxed this named jump's ends, from shaken starts, and its path, by a nudged elastic band of five images, and searched its start and top for lower electronic states. Other routes through the crystal weren't searched here. On a spline through that band, and with no further relaxation, 13 images (half of them by symmetry) gave self-consistent Hamiltonians on 5×5×5 k-points, which the program projected on s, p and d orbitals on 2×2×2. The highest energy is that of a parabola through the top three. The wind is from our own script, and not from that program. It sets each Hamiltonian into the infinite crystal, solves for the scattered waves at the Fermi level (broadened by 0.06 eV) to all orders, fills them as a current would with one relaxation time for all, and sums their work on the atom and its yielding neighbours. Between images it interpolates the Hamiltonians by a cubic, and takes more points of that wherever the force peaks. PBEsol, RPBE and LAK take the same path, scaled to each one's own volume of the crystal, and start from the same spin state. This is a jump in the bulk, whereas atoms in a thin line mostly move along its boundaries and faces. LAK's energies aren't given.", "our tests": "From cells of 64 sites to ones of 108 or 125, r²SCAN's K changed by 1 to 11% for the own atoms of Al, Cu and Mo, by 9 µΩ·cm (over half of a value near zero) for Rh's, and by 40% for Ni in NiAl. From about 100 sites to twice as many, it changed by 7% for that jump and by 4% for one of Al in CuAl2. Twice as many images changed it by 2% or less for Mn in Cu and Nb in Al3Nb, by 3 and 12 µΩ·cm (17% and nearly all, of values near zero) for Ir in IrAl and Rh in RhSi, and by 6 to 48% for Co in Cu, Rh, Ir, W and Co2Si, whose electronic state seems to switch on the way. A band of 11 images changed it by at most 5% in five crooked jumps, and twice the broadening raised Mo's by 11%. On unrelaxed jumps in PBEsol, a rough second route through the program's own linear response gave the force at the top within about 15% in Cu and Al and 35% in Mo. The single relaxation time is untested, and matters most where electrons and holes nearly cancel.", "lab check": "This method missed its lab check. Against 14 firmly measured effective charges times resistivities, nearly all in noble or simple metals, the main method had the wrong sign in 1 (sodium, whose cold cell distorted), and erred by a factor of 1.7 on average, with a wrong sign counted as tenfold. Against 14 less certain ones it had the wrong sign in 4, and the factor was 3.3. In transition metals its sign was wrong in 3 of 4. Most measurements include the direct force, and laboratories differ severalfold. We found none for Ru, Mo, Rh, Ir, W or a compound.", "host": {"formula": "Al", "structure": "fcc", "space group": "Fm-3m (225)", "a, b and c in r²SCAN, Å": [3.995, 3.995, 3.995]}, "jump": {"sites": "from the Al site to another", "length, Å": 2.83, "in units of a, b and c": [0.0, 0.5, 0.5], "its path, in r²SCAN": "The path bends 0.6 Å off the straight line."}, "result": {"about": "K is the current's work over the whole jump, divided by the jump's length, the charge e and the current density. It's negative where the atom is pushed along the electrons' flow, towards the anode, and K over the metal's resistivity is the wind's part of this jump's effective charge Z*. The field's direct force isn't in it. An element's measured Z* combines all the jumps that carry it through the crystal, and a solute's also has the flow of vacancies around it.", "the wind's coefficient K, in µΩ·cm, for a current along the jump": {"r²SCAN": -502, "PBEsol": -523, "RPBE": -522, "LAK": -499}, "K with the Fermi level 0.05 eV lower and higher, in r²SCAN": [-515, -498], "direction": "As calculated, with the current along the jump, the wind pushes it along the electrons' flow in each method, and their range is 5% of their mean.", "the size of its mean force at 10 MA/cm², in r²SCAN, eV/µm": 0.5, "the highest energy over the start, with no current, eV": {"r²SCAN": 1.44, "PBEsol": 1.3, "RPBE": 1.17}, "rates": {"about": "The common logarithm of (kT/h) exp(−E/kT), per second, for this jump once the vacancy is there, with the highest energy as E. The prefactor is assumed, so it may be a power of ten or two off. In our tests, larger cells changed such barriers by up to 7%, or by up to about 2.5 powers of ten at 105 °C.", "105 °C": {"r²SCAN": -6.3, "PBEsol": -4.4, "RPBE": -2.7}, "400 °C": {"r²SCAN": 2.4, "PBEsol": 3.4, "RPBE": 4.4}}}, "along the path, in r²SCAN": {"the atom's progress along the jump at each image, Å": [-0.15, 0.04, 0.26, 0.52, 0.82, 1.12, 1.41, 1.71, 2.01, 2.3, 2.57, 2.78, 2.97], "energy at each image, eV": [0.0, 0.13, 0.44, 0.79, 1.08, 1.33, 1.44, 1.33, 1.08, 0.79, 0.44, 0.13, 0.0], "K in each stretch between images, µΩ·cm": [-471, -461, -436, -430, -454, -482, -480, -457, -430, -437, -461, -473], "its nearest atoms in r²SCAN, Å": {"at the start": ["1 Al at 2.66", "4 Al at 2.71", "1 Al at 2.75", "1 Al at 2.76", "2 Al at 2.77", "1 Al at 2.78", "1 Al at 2.79"], "at the top": ["2 Al at 2.39", "2 Al at 2.51", "1 Al at 2.63", "1 Al at 2.64"]}, "the whole defect's resistivity, µΩ·cm per at.%": {"by our script, with Ziman's formula, along the jump": {"at the start": 5.57, "at the middle image": 5.89}, "at the start, as a mean over directions": {"by that formula": 5.97, "by the program's own solver, in r²SCAN": 5.47}}}, "series": ["The electrons' wind on dissolved Rh in conductors for wiring", "The electrons' wind on atoms that jump 2.83 Å into a vacancy of Al"], "structures, in r²SCAN": {"crystal": {"primitive vectors, Å": [[0.0, 1.9977, 1.9977], [1.9977, 0.0, 1.9977], [1.9977, 1.9977, 0.0]], "atoms, Å": ["Al 0 0 0"], "supercell, in primitive vectors": [[4, 0, 0], [0, 4, 0], [0, 0, 4]]}, "the jump's two sites, Å": [[0.0, 0.0, 0.0], [0.0, 1.9977, 1.9977]], "the atom and its nearest at the start, from its first site": ["Rh -0.004 -0.101 -0.106", "Al 0.002 -1.987 -1.987", "Al -1.96 -1.967 -0.003", "Al -1.966 -0.009 -1.97", "Al 1.961 -0.004 -1.968", "Al 1.961 -1.965 -0.008", "Al -1.843 1.942 0.052", "Al -1.845 0.047 1.95", "Al 1.847 1.949 0.045", "Al 1.848 0.05 1.946", "Al 0 1.949 -1.983", "Al -0.001 -1.983 1.949", "Al 0.001 -0.004 -4.027", "Al -0.003 -4.022 -0.002", "Al -3.986 0.005 0.007", "Al 3.99 0.006 0.005", "Al 0.004 4.007 0.019", "Al -0.001 0.021 4.011"], "the atom and its nearest at the top, from its first site": ["Rh 0.001 1.443 0.555", "Al -2.227 2.061 -0.067", "Al 2.225 2.071 -0.07", "Al 0.002 1.93 -1.908", "Al 0.004 3.906 0.068", "Al 1.863 0.126 1.871", "Al -1.86 0.121 1.873", "Al 1.996 -0.018 -1.961", "Al -1.994 3.961 2.021", "Al 2.005 3.966 2.016", "Al -2.006 -0.024 -1.972", "Al -0.005 -1.953 1.948", "Al -0.002 0.047 3.951", "Al -1.957 2.009 3.953", "Al 1.958 -1.956 -0.014", "Al -1.959 -1.958 -0.014", "Al 1.967 2.016 3.96", "Al 2.014 4.031 -2.026", "Al -2.017 4.027 -2.033", "Al 0 3.994 3.975", "Al 0.001 -1.98 -1.994"]}, "run_times": ["r²SCAN relaxation of the perfect crystal (1 atoms): 3 s on 8 vCPUs (AMD EPYC).", "r²SCAN relaxations and nudged elastic band in the DFT code (63 atoms): 990 s on 16 vCPUs (Intel Xeon 6975P-C).", "r²SCAN single points along a jump, with their models in local orbitals, in the DFT code (63 atoms): 1,624 s on 16 vCPUs (Intel Xeon Platinum 8488C).", "PBEsol stresses of the perfect crystal, for its volume, in the DFT code (1 atoms): 5 s on 8 vCPUs (AMD EPYC).", "PBEsol single points along a jump, with their models in local orbitals, in the DFT code (63 atoms): 725 s on 16 vCPUs (Intel Xeon 6975P-C).", "RPBE stresses of the perfect crystal, for its volume, in the DFT code (1 atoms): 6 s on 8 vCPUs (AMD EPYC).", "RPBE single points along a jump, with their models in local orbitals, in the DFT code (63 atoms): 486 s on 16 vCPUs (AMD EPYC).", "LAK stresses of the perfect crystal, for its volume, in the DFT code (1 atoms): 6 s on 8 vCPUs (AMD EPYC).", "LAK single points along a jump, with their models in local orbitals, in the DFT code (63 atoms): 477 s on 16 vCPUs (AMD EPYC 9R45).", "r²SCAN residual resistivity in the DFT code (63 atoms): 159 s on 16 vCPUs (Intel Xeon Platinum 8259CL)."]}